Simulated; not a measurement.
{"formula": "CePu2Br8", "space_group": "Cm", "property": "relaxed structure and formation energy", "method": {"name": "r²SCAN+U (U = 1 eV on Ce)", "program": "dft", "known_error": "On oxides and halides of Ce and uranium in our tests, it missed measured formation enthalpies by 0.04 eV per atom on average."}, "notes": ["A learned potential took the relaxation's first steps, and DFT finished it. No distortion of lower symmetry was looked for, except any that an order of spins or orbitals brings, so the crystal may be unstable against one.", "The values with spin–orbit coupling rest on a further run, with no atom moved and the spins started along c. All the others leave it out.", "The hull is built from a list of measured and predicted phases of these elements, in the same method. Most of those were relaxed by a learned potential and then loosely by DFT, which in a few left the potential's cell as it was.", "The energies of the metals with a U, and of O₂, F₂ and Cl₂, each have a shift that is fitted to measured formation enthalpies.", "The density takes Pu's mass number as 244.", "The states at the Fermi level are averaged over about 0.1 eV.", "A label such as Br1 counts that element's sites, in the structure's order.", "Our list of phases has no other structure of this formula, so none was compared.", "A partly filled 5f shell has several states in r²SCAN, and a calculation can end in one that is up to 0.1 eV per atom above the lowest, with another gap and another ranking of the magnetic orders.", "The moments on plutonium are the spins alone, without the orbital moment, which opposes the spin and is usually as large or larger. The real moments on plutonium, and their order, may be quite different, or they may vanish. With five 5f electrons plutonium's real moment is about 1 μB at most, and with six it is zero, so a larger spin here doesn't mean a larger real moment.", "Plutonium has no stable isotope, so this crystal is radioactive.", "The electrons with a U may settle in several states, and this is the lowest that a search found in this cell. The moment on Ce is the spin alone, without the orbital moment, which opposes the spin and is usually larger.", "The formation energy isn't corrected for spin–orbit coupling.", "r²SCAN+U can choose the wrong magnetic order, or give one to a crystal that really has none."], "caution": "Some of these results are doubtful; see the notes after them.", "structure": {"cell": {"a": 9.185, "b": 13.553, "c": 6.988, "beta": 122.92}, "sites": [["Ce", "2a", 0, 0, 0], ["Pu", "4b", 0.176, 0.3131, 0.2367], ["Br", "2a", 0.6376, 0, 0.9383], ["Br", "2a", 0.7455, 0, 0.5011], ["Br", "4b", 0.0447, 0.1352, 0.3751], ["Br", "4b", 0.3324, 0.1288, 0.1791], ["Br", "4b", 0.4039, 0.2849, 0.7883]], "relaxed_in": "r²SCAN+U (U = 1 eV on Ce)", "before_relaxation": {"source": "a calculated one from the Alexandria database", "space_group": "Cm", "cell": {"a": 9.171, "b": 13.479, "c": 7.066, "beta": 123.01}, "sites": [["Ce", "2a", 0, 0, 0], ["Pu", "4b", 0.1733, 0.3131, 0.2292], ["Br", "2a", 0.6353, 0, 0.9342], ["Br", "2a", 0.7566, 0, 0.5019], ["Br", "4b", 0.0428, 0.1357, 0.3674], ["Br", "4b", 0.3353, 0.128, 0.1841], ["Br", "4b", 0.4073, 0.284, 0.7871]]}}, "values": {"formation_energy_eV_per_atom": -2.049, "energy_above_hull_meV_per_atom": 28, "band_gap_eV": 0.0, "states_at_fermi_level_per_eV_per_atom": 1.28, "unenhanced_sommerfeld_coefficient_mJ_per_K2_per_mol_of_atoms": 3.01, "density_g_per_cm3": 5.76, "volume_Å3_per_atom": 33.19, "magnetic_order": "antiferromagnetic", "kind_of_order_is_decided_in_this_method": false, "net_moment_μB_per_formula_unit": 0.0, "band_gap_with_spin_orbit_eV": 0.0, "states_at_fermi_level_with_spin_orbit_per_eV_per_atom": 1.23, "dimensions_of_bonding": 3, "is_polar": true, "nearest_neighbours_Å": {"Ce–Br": 2.96, "Pu–Br": 2.99}, "neighbours": {"Ce": "8 Br at 2.96 to 3.17 Å", "Pu": "8 Br at 2.99 to 3.26 Å", "Br1, Br2, Br3 and Br4": "1 Ce at 2.96 to 3.13 Å and 2 Pu at 2.99 to 3.18 Å", "Br5": "2 Pu at 3.05 and 3.26 Å and 1 Ce at 3.17 Å"}, "lowest_mixture_of_other_formulas": [{"formula": "Pu2Br5", "space_group": "P2_1/m", "share_of_atoms": 0.636, "formation_energy_eV_per_atom": -1.981, "structure_is_by_analogy": true}, {"formula": "CeBr3", "space_group": "P6_3/m", "share_of_atoms": 0.364, "formation_energy_eV_per_atom": -2.246, "structure_is_from": "the Materials Project"}], "energy_above_that_mixture_meV_per_atom": 28}, "notes_on_the_results": {"notes": ["Through its 8 Br, Ce shares faces with 2 Pu, edges with 4 Pu, and corners with 2 Pu. Through its 8 Br, Pu shares a face with 1 Ce, edges with 2 Ce and 3 Pu, and corners with 1 Ce and 2 Pu.", "The formation energy is relative to Ce's fitted energy, distorted δ-Pu (not its usual form, antiferromagnetic in r²SCAN, unlike the real metal) and solid Br₂.", "The magnetic order is undecided, since the lowest states are too close to rank with confidence.", "Occupations of the f shells' natural orbitals, out of 1 for each spin, with U = 1 eV on Ce: Ce, majority 1.00, 0.13, 0.02 × 2, 0.01 × 3 and minority 0.02 × 2, 0.01 × 4, 0.00.", "Any gap is under 0.05 eV. Its Fermi level lies less than 0.1 eV above a gap of about 0.5 eV, with 2 electrons between them for every 22 atoms. r²SCAN puts the filled 5f levels of plutonium too high and the empty ones too low, which can close a gap. Such salts are usually insulators, so the real crystal may well have a gap."]}, "run_times": {"relaxation_and_ground_state": ["The learned potential PET-OMat, first guess at the structure, which DFT may not use (11 atoms): 11 s on 4 vCPUs (AMD EPYC).", "r²SCAN+U single point, 3 runs (spin-polarised): from 2.9 min (22 atoms, 8 k-points, light settings) to 18 min (11 atoms, 36 k-points) on 4 vCPUs (Intel Xeon), summing to 36 min.", "r²SCAN+U single point, 18 runs (spin-polarised): from 2.4 min (11 atoms, 90 k-points, light settings) to 1.7 h (22 atoms, 144 k-points) on 16 vCPUs, summing to 5.0 h.", "r²SCAN+U search for the lowest filling of the orbitals, 2 runs (spin-polarised, light settings): 3.6 min (11 atoms, 8 k-points) and 9.8 min (22 atoms, 9 k-points) on 4 vCPUs (Intel Xeon).", "r²SCAN+U single point, with its SCF unconverged (11 atoms, 36 k-points, spin-polarised): 6.4 min on 4 vCPUs (Intel Xeon).", "r²SCAN+U single point, with its SCF unconverged, 2 runs (22 atoms, spin-polarised): 3.9 min (40 k-points, light settings) and 12 min (144 k-points) on 16 vCPUs (Intel Xeon).", "r²SCAN+U relaxation, with its SCF unconverged, 3 runs (spin-polarised): from 2.2 min (22 atoms, 63 k-points) to 15 min (22 atoms, 144 k-points) on 16 vCPUs, summing to 21 min.", "r²SCAN+U relaxation (11 atoms, 120 k-points, spin-polarised, 6 steps): 27 min on 16 vCPUs (Intel Xeon).", "r²SCAN+U relaxation, 2 runs (22 atoms, spin-polarised): 23 min (144 k-points, 3 steps) and 24 min (63 k-points, 4 steps) on 32 vCPUs (Intel Xeon).", "r²SCAN+U single point with band energies, with its SCF unconverged (22 atoms, 144 k-points, bands at 117 k-points, spin-polarised): 8.3 min on 16 vCPUs (Intel Xeon).", "r²SCAN+U single point with band energies (22 atoms, 144 k-points, bands at 117 k-points, spin-polarised): 27 min on 16 vCPUs (Intel Xeon).", "r²SCAN+U single point with density of states (22 atoms, 30 k-points, 240-point k-mesh for the density of states, spin-polarised): 5.2 min on 16 vCPUs (Intel Xeon).", "r²SCAN+U+SOC single point with density of states, with its SCF unconverged (22 atoms, 30 k-points, 240-point k-mesh for the density of states): 27 min on 16 vCPUs (Intel Xeon).", "r²SCAN+U+SOC single point with density of states (22 atoms, 30 k-points, 240-point k-mesh for the density of states): 44 min on 32 vCPUs (Intel Xeon).", "Together these used 167 vCPU-hours."]}}